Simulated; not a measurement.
{"formula": "Ta4MoSe10", "space_group": "Cm", "property": "band gap", "method": {"name": "HSE06, without phonons or spin–orbit coupling", "program": "dft", "known_error": "In our tests HSE06 left no gap in two magnets that are measured to have one of about 1 eV or more."}, "notes": ["The calculation keeps the crystal's symmetry, so it could miss a gap that needs orbitals or charges to order, or atoms to pair.", "Spin–orbit coupling, which is left out, can open a gap in a partly filled 4d or 5d shell.", "An atomic sphere holds only a third to three quarters of a 4d or 5d ion's spin.", "The remaining notes are on the crystal's structure and ground state.", "The magnetic orders were compared without spin–orbit coupling, which is strong on Ta, and can change which is lowest.", "r²SCAN+rVV10 can give a metal moments that are too large, or that the real one lacks, and can choose the wrong order."], "caution": "The crystal's structure or ground state is in some doubt; see the notes after the results.", "values": {"band_gap_eV": 0.0, "sizes_of_the_largest_moments_within_atomic_spheres_μB": {"Ta": 0.46}}, "structure": {"cell": {"a": 18.92, "b": 3.425, "c": 10.226, "beta": 97.54}, "sites": [["Ta", "2a", 0, 0, 0], ["Ta", "2a", 0.1911, 0, 0.6187], ["Ta", "2a", 0.3942, 0, 0.2101], ["Ta", "2a", 0.7934, 0, 0.4131], ["Mo", "2a", 0.5932, 0, 0.8148], ["Se", "2a", 0.1328, 0, 0.9966], ["Se", "2a", 0.1907, 0, 0.3626], ["Se", "2a", 0.328, 0, 0.6012], ["Se", "2a", 0.3947, 0, 0.9584], ["Se", "2a", 0.5292, 0, 0.1934], ["Se", "2a", 0.5905, 0, 0.5633], ["Se", "2a", 0.7278, 0, 0.8028], ["Se", "2a", 0.7916, 0, 0.1583], ["Se", "2a", 0.9295, 0, 0.3979], ["Se", "2a", 0.9934, 0, 0.7527]], "relaxed_in": "r²SCAN+rVV10", "starting_structure": "a calculated one from the Alexandria database"}, "ground_state": {"method": "r²SCAN+rVV10", "program": "dft", "energy_above_hull_meV_per_atom": 3, "band_gap_eV": 0.0, "band_gap_with_spin_orbit_eV": 0.0, "magnetic_order": "ferromagnetic", "kind_of_order_is_decided_in_this_method": false}, "notes_on_the_results": {"notes": ["The valence and conduction bands overlap, by at least 0.46 eV.", "It isn't counted as a half-metal in HSE06: the minority spin has a gap of 0.36 eV, but the Fermi level lies at or beyond its upper edge.", "The remaining notes are on the crystal's structure and ground state.", "The magnetic order is undecided, since the lowest states are too close to rank with confidence."]}, "run_times": {"this_property": ["HSE06 single point with band energies (15 atoms, 60 k-points, bands at 9 k-points, spin-polarised): 5.4 min on 16 vCPUs (AMD EPYC).", "HSE06 single point with band energies (15 atoms, 60 k-points, bands at 9 k-points, spin-polarised): 3.9 min on 32 vCPUs (Intel Xeon).", "PBEsol+U single point, 7 runs (15 atoms, 10 k-points, spin-polarised): 15 to 25 s each on 4 vCPUs (AMD EPYC), summing to 2.2 min.", "PBEsol+U search for the lowest filling of the orbitals (15 atoms, 10 k-points, spin-polarised, light settings): 76 s on 4 vCPUs (AMD EPYC).", "Together these used 3.8 vCPU-hours."]}}